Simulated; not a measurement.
{"formula": "Nd3Si2S8Br", "space_group": "C2/c", "property": "surface energy and band edges", "of": {"face": "(1 1 0)", "termination": "half a plane of Br, with Nd at 0.48 Å beneath it as cut"}, "method": {"name": "r²SCAN on a slab, with HSE06 for the band edges that are marked so", "program": "our DFT code", "known_error": "In our tests on ten faces, ionisation energies were on average 0.4 eV off in HSE06 and 0.8 in r²SCAN, and up to 1.1 and 1.7 too low (MgO), and seven faces' affinities 0.3 and 0.4 eV off on average, and up to 0.9 and 1.2; the surface energy is untested."}, "notes": ["The band edges are the crystal's own, and leave out the face's states in the gap.", "The cut leaves half of one plane on each side, and a face that ends in a whole plane can have very different values.", "The cut breaks 8.4 Nd–S (2.92 to 3.02 Å) and 4.2 Nd–Br (3.06 to 3.38 Å) bonds per nm², for the two new faces together.", "The band edges leave out the 4f levels of Nd, which may really lie in the gap and set the ionisation energy or the affinity.", "The slab is bare and stoichiometric. A learned potential (PET-OMat) chose its cut and starting positions, from which r²SCAN relaxed it, with its middle held. A reconstruction may have been missed.", "The remaining notes are on the crystal's structure and ground state.", "Nd is calculated as trivalent, with its 4f electrons held in the core, so their moment and levels are left out. Its PAW file is pslibrary's, regenerated with an added f projector that was set by agreement with VASP.", "The gap in r²SCAN is usually too narrow, but the 4f levels that are left out, above all Pr's and Tb's, can really lie inside a wide gap, and make the real one narrower still."], "caution": "Some of these results are doubtful; see the notes after them.", "values": {"surface_energy_J_per_m2": 0.46, "ionisation_energy_eV": 6.52, "electron_affinity_eV": 3.42, "ionisation_energy_hse06_eV": 6.92, "electron_affinity_hse06_eV": 3.26, "gap_at_face_eV": 2.58, "filled_surface_states_above_valence_top_eV": 0.32, "empty_surface_states_below_conduction_bottom_eV": 0.2, "tensile_surface_stress_averaged_over_directions_N_per_m": 0.0, "outer_atoms_move_out_from_slab_middle_A": {"Br": 0.44}}, "structure": {"cell": {"a": 15.751, "b": 7.724, "c": 10.954, "beta": 97.38}, "sites": [["Nd", "4e", 0, 0.1098, 0.25], ["Nd", "8f", 0.1959, 0.3782, 0.6844], ["Si", "8f", 0.1599, 0.0343, 0.0299], ["S", "8f", 0.0666, 0.1566, 0.5485], ["S", "8f", 0.1454, 0.2485, 0.1446], ["S", "8f", 0.1483, 0.0944, 0.8403], ["S", "8f", 0.2165, 0.4289, 0.4151], ["Br", "4e", 0, 0.5053, 0.25]], "relaxed_in": "r²SCAN", "starting_structure": "a measured one from the Crystallography Open Database", "slab": {"atoms": 84, "thickness_A": 20.8, "surface_cell": {"a": 8.77, "b": 10.95, "gamma": 96.6}}}, "ground_state": {"method": "r²SCAN", "program": "our DFT code", "energy_above_hull_meV_per_atom": 0, "magnetic_order_without_4f_moments": "none"}, "notes_on_the_results": {"notes": ["Relaxing moves Br atoms by up to 2.1 Å, so the values are of a face that has rearranged, and may no longer end as it was cut."]}, "run_times": {"this_property": ["The learned potential PET-OMat, first guess at the structure, which DFT may not use (28 atoms): 10 s on 4 vCPUs (AMD EPYC).", "The learned potential PET-OMat, screening and relaxations of candidate slabs, 3 runs (at most 128 atoms): from 51 s (1 face) to 13 min (14 faces) on 16 vCPUs (AMD EPYC), summing to 18 min.", "Our DFT code, r²SCAN relaxation in a fixed cell, 6 runs (cell with vacuum): from 21 s (28 atoms, 6 k-points, 6 steps) to 72 s (84 atoms, 4 k-points, 7 steps) on 16 vCPUs, summing to 4.2 min.", "Our DFT code, r²SCAN single point, 8 runs (cell with vacuum): from 9 s (28 atoms, 9 k-points) to 46 s (84 atoms, 6 k-points) on 16 vCPUs, summing to 3.0 min.", "Our DFT code, r²SCAN single point, 4 runs (28 atoms): from 35 s (3×3×3 k-mesh) to 44 s (24 k-points) on 4 vCPUs (Intel Xeon), summing to 2.7 min.", "Our DFT code, r²SCAN single point with band energies, 3 runs (cell with vacuum): from 41 s (56 atoms, 9 k-points, bands at 20 k-points) to 1.8 min (84 atoms, 6 k-points, bands at 17 k-points) on 16 vCPUs (AMD EPYC), summing to 4.1 min.", "Our DFT code, r²SCAN single point with band energies (28 atoms, 15 k-points, bands at 1 k-point): 20 s on 4 vCPUs (Intel Xeon).", "Our DFT code, HSE06 single point with band energies (28 atoms, 15 k-points, bands at 4 k-points): 4.2 min on 32 vCPUs (AMD EPYC).", "Our DFT code, HSE06 single point, 2 runs (cell with vacuum): 3.6 min (28 atoms, 4 k-points) and 5.9 min (56 atoms, 2 k-points) on 16 vCPUs (AMD EPYC).", "Our DFT code, HSE06 single point (56 atoms, 4 k-points, cell with vacuum): 27 min on 32 vCPUs (Intel Xeon).", "Together these used 27 vCPU-hours.", "These runs were for 3 cuts of its faces together."]}}